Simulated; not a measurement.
{"formula": "NaBaSbSe3", "space_group": "P2_1/c", "property": "refractive index and optical absorption", "method": {"name": "r²SCAN+rVV10 by independent particles, moved to HSE06's gap, without excitons, local fields, phonons or spin–orbit coupling", "program": "dft", "known_error": "In our tests on 54 crystals with direct gaps over 1.2 eV, it missed the refractive index measured below the gap by 3% on average, while Abbe numbers were about a quarter too high, and absorption near the edge was often only half the measured."}, "notes": ["Local fields, which are strong in a molecule or a molecular ion, would lower the index most along its bonds, and can halve the birefringence. If p, d or f levels of Sb form a band edge, spin–orbit coupling mixes them, which can shrink the spread between polarisations.", "The onsets share the error of HSE06's gap. In our tests on 150 semiconductors to which it gave 1 to 4 eV, HSE06 missed the measured gap by 0.3 eV on average, and was up to about 1 eV too narrow in ionic ones.", "Coordinates of k are in the reciprocal axes of the conventional cell.", "The remaining notes are on the crystal's structure and ground state.", "The gap in r²SCAN+rVV10 is typically 20 to 30% too narrow, by our tests."], "values": {"refractive_index_at_long_wavelengths": 2.51, "electronic_permittivity": 6.31, "refractive_index_at_589_nm": 2.83, "refractive_index_at_589_nm_by_polarisation": {"at 3° from c": 2.63, "along b": 2.83, "nearly perpendicular to the bc plane": 3.03}, "birefringence_at_long_wavelengths": 0.227, "birefringence_at_589_nm": 0.4, "abbe_number": null, "onset_of_direct_absorption_at_1_per_μm_eV": 2.29, "onset_above_band_gap_eV": 0.07, "onset_of_direct_absorption_at_10_per_μm_eV": 2.81, "direct_absorption_at_589_nm_per_μm": 0, "efficiency_of_an_ideal_solar_cell_0.5_μm_thick_by_direct_absorption_percent": 16.6}, "structure": {"cell": {"a": 6.279, "b": 14.773, "c": 8.06, "beta": 104.99}, "sites": [["Na", "4e", 0.2441, 0.2135, 0.072], ["Ba", "4e", 0.3275, 0.5806, 0.7241], ["Sb", "4e", 0.1259, 0.597, 0.1631], ["Se", "4e", 0.1981, 0.0448, 0.8587], ["Se", "4e", 0.2429, 0.7192, 0.3942], ["Se", "4e", 0.2964, 0.1193, 0.3925]], "relaxed_in": "r²SCAN+rVV10", "starting_structure": "a measured one from the Crystallography Open Database"}, "ground_state": {"method": "r²SCAN+rVV10", "program": "dft", "energy_above_hull_meV_per_atom": 0, "magnetic_order": "none"}, "notes_on_the_results": {"notes": ["Every transition is moved up by 0.38 eV, which makes the least direct gap 2.21 eV, as in HSE06. That is also its band gap.", "The transition across r²SCAN+rVV10's least direct gap, at the zone-boundary point k = (0.5, 0, 0), is allowed: its Kane energy 2|p|²/m is 1.07 eV, as a mean over polarisations.", "Some polarisation reaches 1 per μm at 2.21 eV, and at 2.60 eV all of them do, a spread of 0.38 eV. The first polarisation lies at 12° from a and the last perpendicular to the ab plane, 79° apart.", "Up to 9 eV, the mean ε₂, smoothed by 0.1 eV, has a peak of 8.5 at 5.2 eV.", "The mean index rises by 0.2706 from 656 to 486 nm, for an Abbe number of 6.8, which doesn't count, since the crystal absorbs at or near those wavelengths.", "Sunlight (AM1.5G) offers 10.4 mA/cm² above the band gap of 2.21 eV, of which a film 500 nm thick on a mirror, with no reflection at its front, absorbs 9.5. With only the radiative loss of a perfect absorber with that gap, a film's efficiency would be 16.6%."]}, "run_times": {"this_property": ["HSE06 single point with band energies (24 atoms, 12 k-points, bands at 6 k-points): 34 s on 32 vCPUs (AMD EPYC).", "r²SCAN+rVV10 single point with independent-particle optics (24 atoms, 24 k-points, 12-point k-mesh for the optics, 310 bands, k·p interpolation between the k-points): 67 s on 16 vCPUs (AMD EPYC).", "r²SCAN+rVV10 single point with independent-particle optics (24 atoms, 24 k-points, 1 k-point for the optics, 65 empty bands): 49 s on 16 vCPUs (AMD EPYC).", "Together these used 49 vCPU-minutes."]}}